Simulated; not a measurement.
{"formula": "Mo2N", "space_group": "I4_1/amd", "property": "barrier to an atom's migration", "of": {"atom": "N", "mechanism": "vacancy", "path": "the easiest"}, "method": {"name": "r²SCAN in a supercell, on paths from nudged elastic bands in the learned potential PET-MAD", "program": "The DFT code, with UPET 0.3.1 and ASE 3.30 for the paths"}, "notes": ["The barrier is the least energy, above the lowest form of one isolated vacancy, at which the hops that were found join into an endless path. The energy to make the vacancy, its binding to other defects, and zero-point motion are left out.", "The supercell has 48 atoms and repeats every 8.5 Å, with the crystal's lattice held. The vacancy is neutral, since the crystal is a metal.", "The potential's own values and the size corrections come from structures that the learned potential PET-MAD relaxed and DFT didn't. The potential was trained on r²SCAN.", "Each energy has its own size correction, for the strain between the defect and its periodic copies, which the potential finds in a cell of 240 atoms.", "The search follows a limited number of forms and hops, and can miss a lower path.", "Fixed settings of the search for hops, unless a run says otherwise: BFGS relaxes the defect's forms to 0.015 eV/Å or for 150 steps, whichever comes first. A band starts with 5 to 9 images between its ends, and has springs of 1 eV/Å² and the improved tangent. FIRE moves it to 0.3 eV/Å or for 25 steps, and then, with its top image climbing and looser limits for the others, to 0.04 eV/Å or for 80 steps. A band that passes a resting place is split there. A top image that hasn't settled is then moved on its own, by BFGS. A hop is given up if its ends relax to other places, if over 0.12 eV/Å is left on its top image, or if an atom jumps over 2.2 Å between images. In a larger cell BFGS relaxes each form and saddle to 0.01 eV/Å or for 110 steps, with a saddle kept from moving along its band. Any band still running 120 minutes into the search is stopped, and so is any relaxation at 180 minutes.", "Fixed settings of DFT's correction of a hop: it takes up to 10 quasi-Newton steps, which start from the potential's force constants and move no atom over 0.2 Å. They end once the next is predicted to change the energy by under 0.02 eV, or 0.06 after the last that is allowed, and that change is added. A saddle whose first forces reach 0.15 eV/Å (rms) is also tested by a step off it.", "The remaining notes are on the crystal's structure and ground state.", "A real form can lie above another if it is made at high pressure or temperature. DFT can also misrank two forms, as r²SCAN puts rutile above anatase, and hcp Co above bcc."], "caution": "Some of these results are doubtful; see the notes after them.", "structure": {"origin_choice": 2, "cell": {"a": 4.256, "c": 7.92}, "sites": [["Mo", "8e", 0, 0.25, 0.1389], ["N", "4a", 0, 0.75, 0.125]], "relaxed_in": "r²SCAN", "starting_structure": "a measured one from the Crystallography Open Database"}, "values": {"barrier_eV": 1.89, "path_crosses_the_crystal": "in all three directions", "hops_calculated_in_DFT": [{"between": "two N sites", "length_Å": 2.91, "direction": "along ⟨201⟩", "saddle_above_the_lowest_form_eV": 1.89}], "neighbours_of_the_moving_atom": {"at_the_limiting_saddle": "3 Mo at 1.89 to 1.94 Å", "nearest_other_atom_there": "Mo at 2.42 Å", "nearest_Mo_there_had_they_not_moved": "1.67 to 1.89 Å", "nearest_Mo_when_it_is_on_its_lattice_site": "6 at 2.09 to 2.13 Å"}, "size_correction_in_the_barrier_eV": 0.14, "by_the_learned_potential_alone": {"barrier_eV": 1.72, "energies_along_the_limiting_hop_without_size_correction_eV": [0.0, 0.54, 1.58, 1.29, 1.12, 1.26, 1.56, 0.52, 0.0], "limiting_hop_bows_by_Å": 1.0}}, "ground_state": {"method": "r²SCAN", "program": "dft", "energy_above_hull_meV_per_atom": 44, "magnetic_order": "none"}, "notes_on_the_results": {"notes": ["In PET-MAD the perfect supercell is slightly unstable: relaxed from small random shifts, its atoms end up to 0.16 Å from their sites, and its energy falls by 7.4 meV per atom, or 0.35 eV in all. The hops are those of the distorted supercell, with one of each kind standing for the rest.", "In the potential, and before any correction for the cell's size, the limiting hop has a resting place on the way, 0.46 eV below the saddle.", "On the potential's vacancy and saddle, r²SCAN found forces of 0.28 eV/Å (rms). Relaxing them in r²SCAN moved atoms by up to 0.09 Å. That took 2 steps for the vacancy and 5 steps for the saddle.", "In the supercell the potential has 1.58 eV for the saddle that limits its own easiest path, and on the same structures, with no atom moved, a second potential, PET-OMat, has 1.48 eV.", "The remaining notes are on the crystal's structure and ground state.", "Another structure of this formula, one built by analogy with a form of Tc₂N, in space group P6_3/mmc, lies 25 meV per atom below the crystal."]}, "run_times": {"this_property": ["The learned potential PET-MAD, relaxations and nudged elastic bands for a vacancy's hops (47 atoms, at least 1 path, minima and saddles relaxed again with 239 atoms): 1.9 min on 16 vCPUs (AMD EPYC).", "The learned potential PET-MAD, finite-difference Hessian to precondition DFT's steps, 2 runs (47 atoms): 27 to 34 s each on 4 vCPUs (Intel Xeon).", "r²SCAN single point, 10 runs (47 atoms, 5×5×5 k-mesh): 47 s to 3.0 min each on 16 vCPUs, summing to 16 min.", "Together these used 4.7 vCPU-hours."]}}